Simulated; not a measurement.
{"what": "the O 1s and Al 2p XPS lines at a defect", "defect": "a dangling bond on O, backed by one Al", "place": "1.0 Å into the amorphous Al₂O₃ from interface 2, monolayer WSe₂ over amorphous Al₂O₃", "stack": "amorphous Al₂O₃ on monolayer WSe₂", "series": ["XPS lines: the dangling bonds of one stack, in a stack of amorphous Al₂O₃ on monolayer WSe₂"], "model": "The clean cell has 220 atoms and is 13.2 × 11.4 Å in the plane. It repeats 6 Å of monolayer WSe₂ and 13 Å of amorphous Al₂O₃, with no vacuum. The periodic stack alternates unstrained monolayer WSe₂ with amorphous Al₂O₃, whose outermost O atoms are 11 Å apart, across van der Waals gaps. The oxide's faces have 2.7 H atoms per nm², in six hydroxyl groups and one water molecule that is bound to Al. The oxide was melted and quenched alone, between flat walls, on the learned potential NEP89, and then annealed on the learned potential PET-MAD, while a restraint kept the film from polarising along the normal. This one was chosen from 8 that r²SCAN+rVV10 relaxed, by their energies, gaps, built-in fields and odd coordinations. r²SCAN+rVV10 aged it by keeping whichever of 126 local disturbances lowered it, and relaxed its atoms and its period. It is one model of many possible local structures.", "method": "XPS binding energies by ΔSCF in VASP 6.6.1, with plane waves to 420 eV and PAW potentials, in the screened hybrid HSE06, the meta-GGA r²SCAN and the GGA PBEsol, each self-consistent. A binding energy is the total energy with one core electron taken from one atom, less the ground state's, with the atoms held. The valence electrons relax about the hole. The hole is spherical and has no spin, and the other core electrons are frozen, so there are no multiplets, spin–orbit splittings, satellites or widths. The structures were relaxed beforehand in our DFT code's HSE06 with D3(BJ). The runs have the one k-point (¼, ¼, ¼). The electron leaves the cell, and the hole's periodic images are removed by this study's own solution of Komsa and Pasquarello's model, with the layers' calculated optical permittivities. That leaves a lone hole at its nearest interface, with the thick layer on each side going on for ever, and with any layer of under 8.5 Å between them as it is. No layer has free carriers. That model has 0.9 Å of vacuum on each side of the monolayer, which best fitted the calculated potential about holes in such stacks. The defect has the lowest form that a search found near its site, from starts that were built by rule or proposed by learned potentials. It's named as it was built, and its bonds show what it became. Only a few of the added and near atoms have a hole. Most near ones were picked for a bond to an added atom or for the largest change of their potential in our DFT code, so they aren't typical. Each charge has the spin that a search for lower electronic states found in our DFT code, and keeps it with the hole. Of the charges that stayed at the defect, those given are up to three that HSE06 has lowest as the Fermi level crosses the gap of monolayer WSe₂, with the one at its top, and the neutral one of a bare O vacancy. None under −4 was tried, and those over +4 only for some impurities and added protons. The defect's own images are removed by that model too, with static permittivities, and its cell is lined up with the clean stack at the far atoms. The PAW files are Al_GW, H, O, Se_GW and W_sv_GW. VASP's warning from BRMIX comes once, as a charged cell's run starts from neutral atoms' densities, and is harmless there. Where mixing didn't settle, a run went on by direct minimisation, and any error from FEXCP is that first try's.", "known_errors": "Against measurements, this study's HSE06 values (r²SCAN's at metals) were off on average by 0.32 eV (28.4%) in 55 shifts of atoms at interfaces or defects (with the right sign in 50 of the 51 of 0.3 eV or more), 0.33 eV (12.1%) in 16 shifts between layers (with the right sign in 16 of the 16 of 0.3 eV or more) and 0.42 eV (42% of a typical shift of 1 eV) in 38 lines counted from another element's or from a metal's Fermi level. Our marks are 25% with nine right signs in ten for each of the first two groups, and 0.5 eV for the third. By those, the first misses. Without GeO₂'s values, whose miss led us to change Ge's PAW file, the first group was 0.29 eV (26.6%) off, and the first misses. 49 more measured values have no calculated one. A measured peak's assignment to a bonding is itself often inferred, and some were measured on another shell, as Ga's and Ge's 3d. Of the shifts in the first two groups, O's 12 were 0.50 eV (32.1%) off. As a test of the frozen core, HSE06's shifts between gas molecules were set against all-electron ΔSCF in PySCF: O 1s was, on average over 15 shifts, 0.02 eV (1%) off; Al 2p was, on average over 2 shifts, 0.15 eV (12%) off. In r²SCAN, a cell of twice the area moved six shifts in three clean stacks by up to 0.04 eV (4% of a shift of 1 eV), and a 4 × 4 mesh of k-points by up to 0.01. A shift between two layers includes this model's interface dipole. Its error can only be judged from the band offsets, which have the functional's own error too. Over this study's defects the size checks average 0.02, 0.03 and 0.07 eV at charges 0, ±1 and ±2 (about 9, 3 and 6% of the initial-state changes), though far-reaching forms have none. At ±3 and ±4, where few have one, the correction for the defect's images averages 0.4 eV (25%). No higher charge has one, so those are the least sure. ", "notes": ["With the defect in charge −1, the whole sheet has slid along the film, as only so small a cell allows; the stack's own bond O162–H217 has broken."], "conventions": "A shift is positive where the binding energy is higher, and counts from a layer's mean line in the clean stack: O 1s and Al 2p from that of the amorphous Al₂O₃. A mean line is that of the layer's regular inner atoms, with their mean initial state and the mean screening of up to three of them. A shift's initial-state part is that of the core's Kohn–Sham level in the ground state, and its final-state part is the rest, which comes from how the hole is screened. Each binding energy is calculated as a difference from the same line in a gas, and put on an absolute scale by the measured O 1s at 539.9 eV in H₂O (as given in Huang, J. Chem. Theory Comput., 20, 7990, 2024) and Al 2p at 79.33 eV in Al(C₅H₇O₂)₃ (as given in Schaaf, Lawrence Berkeley Laboratory preprint LBL-4176, 1975, on an old scale that is probably about 0.2 eV low). A shift uses no measured value. The valence edge of monolayer WSe₂ is the lone sheet's, at the layer's middle in the clean stack, in each functional's own bands, and a crystal's includes spin–orbit coupling. Its distance from this cell's last filled level is our DFT code's, with r²SCAN's for PBEsol. A measurement from the Fermi level is higher by that level's height over the edge. An IAO charge is an atom's charge in our DFT code's intrinsic atomic orbitals, in HSE06, without the hole. Atoms keep their numbers in the clean stack. A depth counts from the plane that divides two layers, which an interface's own atoms can lie on either side of. Interface 1 is monolayer WSe₂ under amorphous Al₂O₃. Interface 2 is monolayer WSe₂ over amorphous Al₂O₃. Added atoms follow the last. A change is an atom's binding energy with the defect, less its own in the clean stack. Places in Å count from the defect's centre, with z across the layers. A size check is what a cell of twice the area, relaxed again, would add to a line's initial-state part, going by the potential at that atom in our DFT code's HSE06. The values don't include it.", "mean_lines_of_the_clean_stack": [{"line": "Al 2p", "layer": "amorphous Al₂O₃", "inner_atoms": 34, "of_which_a_hole_counts_in_the_mean": 3, "shift_eV": "the zero", "Al 2p binding energy from the valence edge of monolayer WSe₂, eV": {"HSE06": 74.29, "r²SCAN": 74.41, "PBEsol": 74.52}, "standard_deviation_of_their_initial_state_shifts_in_PBEsol_eV": 0.36, "slope_of_the_layer's_initial_state_shifts_along_z_in_PBEsol_eV_per_nm": -0.14, "part of the line that is screening by the other layers, in the continuum model, eV": -0.05}, {"line": "O 1s", "layer": "amorphous Al₂O₃", "inner_atoms": 62, "of_which_a_hole_counts_in_the_mean": 3, "shift_eV": "the zero", "O 1s binding energy from the valence edge of monolayer WSe₂, eV": {"HSE06": 530.81, "r²SCAN": 531.01, "PBEsol": 531.2}, "standard_deviation_of_their_initial_state_shifts_in_PBEsol_eV": 0.43, "slope_of_the_layer's_initial_state_shifts_along_z_in_PBEsol_eV_per_nm": -0.14, "part of the line that is screening by the other layers, in the continuum model, eV": -0.05}], "the_same_atoms_in_the_clean_stack": [{"atom": "O134", "place": "1.1 Å into the amorphous Al₂O₃ from interface 2", "bonds_angstrom": {"H220": 0.96, "Al52": 1.758}, "bond_angles_degrees": [114], "iao_charge": -0.87, "O 1s shift, eV": {"HSE06": -0.27, "r²SCAN": -0.26, "PBEsol": -0.27}, "parts_of_PBEsol's_shift_eV": {"initial_state": -0.37, "final_state": 0.1}}, {"atom": "Al60", "place": "2.3 Å into the amorphous Al₂O₃ from interface 2", "bonds_angstrom": {"O186": 1.73, "O161": 1.747, "O153": 1.792, "O159": 1.852}, "iao_charge": 1.35, "Al 2p shift, eV": {"HSE06": -0.18, "r²SCAN": -0.19, "PBEsol": -0.12}, "parts_of_PBEsol's_shift_eV": {"initial_state": -0.14, "final_state": 0.02}}, {"atom": "O161", "place": "1.1 Å into the amorphous Al₂O₃ from interface 2", "bonds_angstrom": {"H219": 0.987, "Al60": 1.747}, "bond_angles_degrees": [106], "iao_charge": -0.87, "O 1s shift, eV": {"HSE06": -0.35, "r²SCAN": -0.34, "PBEsol": -0.34}, "parts_of_PBEsol's_shift_eV": {"initial_state": -0.2, "final_state": -0.14}}], "with_the_defect": [{"charge": "−1", "net_spin_moment_mu_B": 0, "Fermi levels at which our DFT code's HSE06 has it lowest of the charges that stayed at the defect, in eV over the valence edge of monolayer WSe₂ where that layer comes nearest, in a gap of 1.75 eV": [0.0, 1.75], "place": "1.4 Å into the amorphous Al₂O₃ from interface 2", "new_bonds_angstrom": {"Al60–O134": 1.84, "Al88–O153": 1.86, "O161–H217": 1.01}, "broken_bonds_angstrom": {"O162–H217": 1.57}, "atoms_with_a_hole": [{"atom": "O134", "which": "0.0 Å from the defect's centre", "place": "1.4 Å into the amorphous Al₂O₃ from interface 2", "bonds_angstrom": {"Al52": 1.738, "Al60": 1.845}, "bond_angles_degrees": [106], "iao_charge": -0.99, "O 1s shift, eV": {"HSE06": -2.29, "r²SCAN": -2.29, "PBEsol": -2.15}, "parts_of_PBEsol's_shift_eV": {"initial_state": -1.67, "final_state": -0.48}, "change_eV": {"HSE06": -2.02, "r²SCAN": -2.03, "PBEsol": -1.88}, "parts_of_PBEsol's_change_eV": {"initial_state": -1.29, "final_state": -0.59}, "size_check_eV": -0.03}, {"atom": "Al60", "which": "1.8 Å from the defect's centre", "place": "2.2 Å into the amorphous Al₂O₃ from interface 2", "bonds_angstrom": {"O186": 1.828, "O134": 1.845, "O153": 1.896, "O159": 1.917, "O161": 1.985}, "iao_charge": 1.3, "Al 2p shift, eV": {"HSE06": -0.04, "r²SCAN": -0.05, "PBEsol": -0.05}, "parts_of_PBEsol's_shift_eV": {"initial_state": 0.03, "final_state": -0.08}, "change_eV": {"HSE06": 0.14, "r²SCAN": 0.14, "PBEsol": 0.08}, "parts_of_PBEsol's_change_eV": {"initial_state": 0.17, "final_state": -0.09}, "size_check_eV": -0.03}, {"atom": "O161", "which": "2.3 Å from the defect's centre", "place": "1.0 Å into the amorphous Al₂O₃ from interface 2", "bonds_angstrom": {"H219": 0.997, "H217": 1.013, "Al60": 1.985}, "bond_angles_degrees": [82, 105, 145], "iao_charge": -0.74, "O 1s shift, eV": {"HSE06": 0.52, "r²SCAN": 0.51, "PBEsol": 0.43}, "parts_of_PBEsol's_shift_eV": {"initial_state": 0.32, "final_state": 0.11}, "change_eV": {"HSE06": 0.86, "r²SCAN": 0.85, "PBEsol": 0.77}, "parts_of_PBEsol's_change_eV": {"initial_state": 0.52, "final_state": 0.25}, "size_check_eV": -0.03}], "near_atoms_angstrom": {"O134": [0.0, 0.0, 0.0], "H219": [0.95, -1.14, 0.59], "Al52": [-0.12, 1.23, -1.23], "Al60": [-0.57, -1.57, -0.79], "O161": [0.93, -2.11, 0.39], "O153": [-0.37, -0.53, -2.37], "O113": [-1.97, 1.4, -1.18], "O159": [-2.48, -1.47, -0.64], "O133": [1.41, 1.27, -2.33], "H217": [1.9, -2.4, 0.41], "Al64": [1.57, -0.57, -2.62], "O125": [-0.22, 3.04, -1.26], "Al99": [-3.04, 0.07, -1.38], "Se34": [-0.8, -1.38, 3.02], "Se44": [0.86, 1.47, 3.0], "O186": [-0.62, -3.29, -1.41], "O166": [3.17, -1.01, -1.68]}, "PBEsol's initial-state changes of the near atoms' lines, with no hole, eV": {"O134 1s": -1.29, "Al52 2p": -0.19, "Al60 2p": 0.17, "O161 1s": 0.52, "O153 1s": -0.37, "O113 1s": -0.48, "O159 1s": -0.54, "O133 1s": -0.05, "Al64 2p": -0.25, "O125 1s": -0.19, "Al99 2p": -0.56, "Se34 3d": -0.16, "Se44 3d": -0.17, "O186 1s": -0.48, "O166 1s": -0.5}}], "agreement_of_the_functionals_on_the_changes": {"margin": 0.1, "all methods": {"on_each_atom's_sign": {"agree": 2, "disagree": 0, "too_close_to_tell": 1}, "on_each_pair's_order": {"agree": 3, "disagree": 0}}, "r²SCAN against HSE06": {"on_each_atom's_sign": {"agree": 3, "disagree": 0}, "on_each_pair's_order": {"agree": 3, "disagree": 0}, "mean_difference": -0.00667, "mean_absolute_difference_as_percent_of_the_mean_size": 0.7, "mean_absolute_difference_in_changes_between_atoms_as_percent_of_their_mean_size": 0.3}, "PBEsol against HSE06": {"on_each_atom's_sign": {"agree": 2, "disagree": 0, "too_close_to_tell": 1}, "on_each_pair's_order": {"agree": 3, "disagree": 0}, "mean_difference": -0.00333, "mean_absolute_difference_as_percent_of_the_mean_size": 9.6, "mean_absolute_difference_in_changes_between_atoms_as_percent_of_their_mean_size": 8.0}}, "median minutes for one hole on 32 CPUs, with each functional starting from the last one's orbitals": {"PBEsol": 2.8, "r²SCAN": 4.0, "HSE06": 16.9}, "run_times": ["single points of the ground state in VASP, in PBEsol, then r²SCAN, then HSE06, 2 runs (219 to 220 atoms): 1,944 to 2,645 s each on 32 vCPUs (AMD EPYC).", "single points with a core hole in VASP, in PBEsol, then r²SCAN, then HSE06, 12 runs (219 to 220 atoms): 1,107 to 2,064 s each on 32 vCPUs (AMD EPYC, Intel Xeon)."]}